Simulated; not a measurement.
{"formula": "Nd7O5(SeO3)4Cl3", "space_group": "P-1", "property": "orbital make-up of the electronic states", "method": {"name": "r²SCAN, with Löwdin's projections of the states", "program": "our DFT code", "known_error": "In our tests on 61 crystals, our DFT code and VASP agreed within 0.05 eV on a centre and 1 point on a share nine times in ten, but another choice of orbitals often changes a share by 10 to 60% of itself, and typically moves a centre by 0.1 eV, or by 0.3 for an early metal's d and 0.7 for a metal's p."}, "notes": ["Our DFT code projects the states on free atoms' orbitals, made orthogonal by Löwdin's method, and our own script averages over energy, so counts and shares are approximate.", "A shell's centre is the mean energy of the middle 80% of its filled states, over all its element's atoms, and its marks are the means around their 10% and 90% points. Its count includes its share of the bonds, so a formally empty shell has one too.", "What a shell has below the lowest energy that is counted, as in the 2s bands of N, O and F, is left out, so its count can be short.", "Energies are from the valence-band top, and states are counted down to −12 eV. A shell may have gaps between its marks, so its centre is a mean and needn't be a level. Weight in a distant band can pull a mark far out, and the centre too.", "The shares of the highest filled and the lowest empty state are means over any states that are degenerate with them. Those within 0.3 eV can differ, since a flatter band nearby can outweigh that state.", "The rest of the states lies in shells that aren't named, such as most elements' outer s, or in no orbital, as between the atoms. Most metals' empty p shells aren't projected on, so their neighbours' counts and shares take in part of that weight.", "The d shell of Nd is wide enough to take in part of the neighbours' states, so its weight in the filled states can be too high.", "These states are calculated without spin–orbit coupling, which would split Se 4p.", "The remaining notes are on the crystal's structure and ground state.", "Nd is calculated as trivalent, with its 4f electrons held in the core, so their moment and levels are left out. Its PAW file is pslibrary's, regenerated with an added f projector that was set by agreement with VASP.", "The gap in r²SCAN is usually too narrow, but the 4f levels that are left out, above all Pr's and Tb's, can really lie inside a wide gap, and make the real one narrower still."], "values": {"filled_shells": {"Nd 5d": {"electrons_per_atom": 1.2, "centre_eV": -2.21, "lower_mark_eV": -5.1, "upper_mark_eV": -0.8}, "Se 4p": {"electrons_per_atom": 2.1, "centre_eV": -4.9, "lower_mark_eV": -6.2, "upper_mark_eV": -1.3}, "Cl 3p": {"electrons_per_atom": 5.6, "centre_eV": -1.33, "lower_mark_eV": -2.4, "upper_mark_eV": -0.5}, "O 2p": {"electrons_per_atom": 4.9, "centre_eV": -2.15, "lower_mark_eV": -5.5, "upper_mark_eV": -0.4}}, "shares_within_0.3_eV_of_the_valence_band_top_percent": {"O 2p": 80, "Cl 3p": 8, "Nd 5d": 3, "Se 4p": 3, "the rest": 5}, "shares_within_0.3_eV_of_the_conduction_band_bottom_percent": {"Se 4p": 45, "Nd 5d": 21, "O 2p": 18, "Cl 3p": 1, "the rest": 15}, "shares_of_the_highest_filled_state_percent": {"O 2p": 88, "Cl 3p": 5, "Nd 5d": 2, "Se 4p": 1, "the rest": 4}, "shares_of_the_lowest_empty_state_percent": {"Se 4p": 46, "Nd 5d": 19, "O 2p": 18, "Cl 3p": 1, "the rest": 17}}, "structure": {"cell": {"a": 6.989, "b": 9.584, "c": 15.738, "alpha": 87.66, "beta": 81.86, "gamma": 83.81}, "sites": [["Nd", "2i", 0.1095, 0.1596, 0.3095], ["Nd", "2i", 0.1206, 0.9926, 0.8661], ["Nd", "2i", 0.1335, 0.8388, 0.4483], ["Nd", "2i", 0.3382, 0.6387, 0.7545], ["Nd", "2i", 0.3661, 0.9974, 0.6284], ["Nd", "2i", 0.3682, 0.1597, 0.045], ["Nd", "2i", 0.376, 0.8458, 0.1923], ["Se", "2i", 0.1464, 0.7127, 0.9979], ["Se", "2i", 0.14, 0.2832, 0.7331], ["Se", "2i", 0.1949, 0.4423, 0.1641], ["Se", "2i", 0.3768, 0.2897, 0.4604], ["Cl", "2i", 0.2106, 0.6101, 0.5855], ["Cl", "2i", 0.348, 0.4028, 0.8762], ["Cl", "2i", 0.3704, 0.6063, 0.3288], ["O", "2i", 0.0033, 0.3875, 0.2323], ["O", "2i", 0.0307, 0.1445, 0.9972], ["O", "2i", 0.0432, 0.7779, 0.1977], ["O", "2i", 0.0815, 0.9592, 0.5758], ["O", "2i", 0.1123, 0.2221, 0.6375], ["O", "2i", 0.1627, 0.2252, 0.4624], ["O", "2i", 0.1659, 0.3825, 0.069], ["O", "2i", 0.188, 0.0536, 0.1645], ["O", "2i", 0.1989, 0.869, 0.7381], ["O", "2i", 0.2495, 0.745, 0.8949], ["O", "2i", 0.3132, 0.9569, 0.3314], ["O", "2i", 0.3167, 0.781, 0.0458], ["O", "2i", 0.3132, 0.1482, 0.7559], ["O", "2i", 0.3689, 0.3131, 0.1915], ["O", "2i", 0.4188, 0.0331, 0.9161], ["O", "2i", 0.452, 0.2436, 0.3551], ["O", "2i", 0.4878, 0.8485, 0.4926]], "relaxed_in": "r²SCAN", "starting_structure": "a calculated one from the Materials Project"}, "ground_state": {"method": "r²SCAN", "program": "our DFT code", "energy_above_hull_meV_per_atom": 0, "magnetic_order_without_4f_moments": "none"}, "run_times": {"this_property": ["Our DFT code, r²SCAN single point with density of states (62 atoms, 36 k-points, 192-point k-mesh for the density of states): 7.5 min on 16 vCPUs (AMD EPYC)."]}}